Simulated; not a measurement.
{"formula": "Ni2VGa", "space_group": "Fm-3m", "property": "relaxed structure and ground state", "method": {"name": "r²SCAN+D4", "program": "dft", "in_general": "The crystal is relaxed with density functional theory in a plane-wave PAW code, using r²SCAN+D4, with spin. That is r²SCAN, a meta-GGA functional, with the D4 correction for dispersion forces. DFT starts from a learned potential's guess (PET-MAD or PET-OMat) where that lies near the starting structure, and from the starting structure too where the guess goes far. A few collinear magnetic orders are tried wherever a moment survives, and the relaxation keeps the starting symmetry unless such an order lowers it. All this is at 0 K, for perfectly ordered crystals, without zero-point energy, spin–orbit coupling or a Hubbard U. D4 adds an attraction between pairs of atoms, whose strength goes by their elements, their numbers of neighbours and their estimated charges, and a term for triples. For many elements the pairs' strength can change abruptly with the number of neighbours, which put steps of up to 40 meV per atom in the energies of their measured crystals as we scaled the cells. Such steps turned up with Be, Na, Mg, K, Ca, Cr, Mn, Fe, Co, Ni, Rb, Sr, Tc, Ru, Pd, In, Sn, Cs, Ba, Eu, Re, Os, Tl and Pb, though seldom with some of them. Smaller ones, of up to about 7 meV per atom, also turned up with some of the other elements, most often Mo and W."}, "notes": ["This is the lowest state found from seven collinear starts.", "The dispersion term of r²SCAN+D4 can change abruptly with an atom's number of neighbours. As we scaled measured crystals' cells, this put steps of up to 12 meV per atom in the energies of some with Ni. We didn't check this crystal or its elements' references for such a step. One could make its cell and energy wrong."], "structure": {"cell": {"a": 5.724}, "sites": [["Ni", "8c", 0.25, 0.25, 0.25], ["V", "4a", 0, 0, 0], ["Ga", "4b", 0.5, 0.5, 0.5]], "relaxed_in": "r²SCAN+D4", "starting_structure": "a measured one from the Crystallography Open Database", "before_relaxation": {"space_group": "Fm-3m", "cell": {"a": 5.806}, "sites": [["Ni", "8c", 0.25, 0.25, 0.25], ["V", "4a", 0, 0, 0], ["Ga", "4b", 0.5, 0.5, 0.5]]}}, "values": {"volume_Å3_per_atom": 11.72, "density_g_per_cm3": 8.43, "formation_energy_eV_per_atom": -0.317, "band_gap_eV": 0.0, "magnetic_order": "none"}, "measured": ["Measured at an unlisted temperature: a = 5.806 Å (Dopovidi Akademii Nauk Ukrains'koi RSR, page 1329, 1962; COD 1522462). The relaxed volume is 4.2% smaller."], "notes_on_the_results": {"notes": ["Relaxed Ni₂VGa: space group Fm-3m, 4 atoms in the primitive cell, 11.72 Å³ per atom, 8.43 g/cm³", "Neighbours: Ni has 4 V at 2.48 Å, 4 Ga at 2.48 Å and 6 Ni at 2.86 Å. V has 8 Ni at 2.48 Å and 6 Ga at 2.86 Å. Ga has 8 Ni at 2.48 Å and 6 V at 2.86 Å.", "Formation energy: −0.317 eV per atom, from ferromagnetic fcc Ni (space group Fm-3m), bcc V (space group Im-3m) and α-Ga (space group Cmce).", "Magnetism: no moments.", "Band gap (r²SCAN+D4): none, so it is a metal. The density of states at the Fermi level, averaged over about 0.1 eV, is 0.71 per eV per atom."]}, "run_times": {"this_calculation": ["r²SCAN+D4 single point, 13 runs: from 6 s (4 atoms, 6×6×6 k-mesh, spin-polarised) to 27 s (8 atoms, 432 k-points, spin-polarised, light settings) on 4 vCPUs (Intel Xeon), summing to 3.1 min.", "r²SCAN+D4 relaxation, 2 runs (4 atoms, 4 steps): 9 s (9×9×9 k-mesh) and 24 s (17×17×17 k-mesh) on 4 vCPUs (Intel Xeon).", "r²SCAN+D4 relaxation, 2 runs (4 atoms, 17×17×17 k-mesh, spin-polarised, 4 steps): 11 to 12 s each on 16 vCPUs (Intel Xeon).", "r²SCAN+D4 single point with band energies (4 atoms, 1,024 k-points, bands at 145 k-points): 14 s on 4 vCPUs (Intel Xeon).", "Together these used 22 vCPU-minutes."]}}